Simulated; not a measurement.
{"formula": "NdS2", "space_group": "P2_1/c", "property": "orbital make-up of the electronic states", "method": {"name": "r²SCAN, with Löwdin's projections of the states", "program": "our DFT code", "known_error": "In our tests on 61 crystals, our DFT code and VASP agreed within 0.05 eV on a centre and 1 point on a share nine times in ten, but another choice of orbitals often changes a share by 10 to 60% of itself, and typically moves a centre by 0.1 eV, or by 0.3 for an early metal's d and 0.7 for a metal's p."}, "notes": ["Our DFT code projects the states on free atoms' orbitals, made orthogonal by Löwdin's method, and our own script averages over energy, so counts and shares are approximate.", "A shell's centre is the mean energy of the middle 80% of its filled states, over all its element's atoms, and its marks are the means around their 10% and 90% points. Its count includes its share of the bonds, so a formally empty shell has one too.", "Energies are from the valence-band top, and states are counted down to −17 eV. A shell may have gaps between its marks, so its centre is a mean and needn't be a level. Weight in a distant band can pull a mark far out, and the centre too.", "The shares of the highest filled and the lowest empty state are means over any states that are degenerate with them. Those within 0.3 eV can differ, since a flatter band nearby can outweigh that state.", "The rest of the states lies in shells that aren't named, such as most elements' outer s, or in no orbital, as between the atoms. Most metals' empty p shells aren't projected on, so their neighbours' counts and shares take in part of that weight.", "The d shell of Nd is wide enough to take in part of the neighbours' states, so its weight in the filled states can be too high.", "The remaining notes are on the crystal's structure and ground state.", "Nd is calculated as trivalent, with its 4f electrons held in the core, so their moment and levels are left out. Its PAW file is pslibrary's, regenerated with an added f projector that was set by agreement with VASP."], "values": {"filled_shells": {"Nd 5d": {"electrons_per_atom": 1.8, "centre_eV": null, "lower_mark_eV": null, "upper_mark_eV": -1.6}, "S 3p": {"electrons_per_atom": 4.5, "centre_eV": -2.85, "lower_mark_eV": -5.2, "upper_mark_eV": -1.2}}, "shares_within_0.3_eV_of_the_valence_band_top_percent": {"S 3p": 90, "Nd 5d": 5, "the rest": 6}, "shares_within_0.3_eV_of_the_conduction_band_bottom_percent": {"Nd 5d": 89, "S 3p": 3, "the rest": 7}, "shares_of_the_highest_filled_state_percent": {"S 3p": 91, "Nd 5d": 4, "the rest": 5}, "shares_of_the_lowest_empty_state_percent": {"Nd 5d": 91, "S 3p": 2, "the rest": 7}}, "structure": {"cell": {"a": 8.13, "b": 4.052, "c": 8.074, "beta": 90.05}, "sites": [["Nd", "4e", 0.2244, 0.2099, 0.3704], ["S", "4e", 0.1328, 0.7383, 0.1255], ["S", "4e", 0.4973, 0.6545, 0.3928]], "relaxed_in": "r²SCAN", "starting_structure": "a calculated one from the Materials Project"}, "ground_state": {"method": "r²SCAN", "program": "our DFT code", "energy_above_hull_meV_per_atom": 0, "magnetic_order_without_4f_moments": "none"}, "notes_on_the_results": {"notes": ["Part of Nd 5d lies far down, among the s bands, which pull its lower mark down to −11.7 eV, and can pull its centre too, which comes out at −3.86 eV, so neither is given as a value.", "The remaining notes are on the crystal's structure and ground state.", "At its size, the gap in r²SCAN is typically 20 to 40% too narrow, by our tests, and can be under half the real one."]}, "run_times": {"this_property": ["Our DFT code, r²SCAN single point with density of states (12 atoms, 112 k-points, 686-point k-mesh for the density of states): 20 s on 16 vCPUs (AMD EPYC)."]}}